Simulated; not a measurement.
{"reaction": "[Cu(C₄H₅NO₄)(H₂O)₃] + e⁻ ⇌ [Cu(C₄H₅NO₄)(H₂O)]⁻ + 2 H₂O", "what": "Reduction of Cu(II) with 1 × iminodiacetate, at a net charge of 0, to Cu(I), with no proton", "ligand": {"name": "iminodiacetate", "as_a_neutral_molecule": "C₄H₇NO₄", "SMILES_without_its_movable_protons,_and_with_its_donors_numbered": "[NH:1](CC([O-:4])=[O:5])CC([O-:2])=[O:3]"}, "about": "An equilibrium in water at 25 °C and infinite dilution, of the sort that decides what wet etches, cleans and polishes dissolve and keep in solution. A complex here has one central atom, and is given in its lowest form found, with whatever number of bound waters that has. Ions and ligands are crossed to fill series, so many of these species would really precipitate, polymerise or react further, or form too slowly to be seen, and none of that is considered.", "series": ["Reduction of M(II) with 1 × iminodiacetate, at a net charge of 0, to M(I), with no proton", "Reduction of Cu(II) with 1 × L, at a net charge of 0, to Cu(I), with no proton", "Reduction of Cu(II) with n × iminodiacetate, at a net charge of +2 − 2n, to Cu(I), with no proton", "Reduction of Cu(II) with 1 × iminodiacetate, at a net charge of q, to Cu(I), with no proton"], "method": {"solvent": "There are two models of the water, both inside a continuum. The fuller one gives each solute 12 explicit outer waters, beyond any that are bound to its centre. The other has no outer waters. The continuum has no hydrogen bonds, and hydrates small or highly charged ions too weakly, so without outer waters a reaction that neutralises charge is often too favourable by many powers of ten.", "structures": "The learned potential OrbMol-v2, with a cheap continuum and corrections from DFT, searched the number of bound waters, the donors, the protons' places, the shape and the conformation. The lowest forms were then relaxed in B3LYP-D4 by PySCF, in C-PCM water with SMD's radii, with def2-SVP on H to F, def2-TZVP on heavier atoms (less the main groups' f functions), and diffuse functions on N, chalcogens and halogens. They were ranked by their free energy in ωB97M-V, the main method, less 8 kJ/mol for each bound water, which is our estimate of its gain from outer waters. The lowest was given outer waters, as were any close second and any likely form with one or two more bound waters, which may last only among outer ones. The lowest of those was then taken, by that method and the potential's vibrations, or by DFT's own where those were in doubt. It's used in every method. The model with no outer waters uses the form from which that cluster was begun, which needn't be its own lowest. Except under its clusters, a species is described below as it is with no outer waters.", "outer_waters": "The learned potential searched about 250 arrangements of the outer waters on that form, and B3LYP-D4 relaxed the whole of the likeliest cluster in which the solute keeps its protons and ligands. Its vibrations are from one-sided differences of DFT's forces, less the potential's estimate of their anharmonic error. A solute X has the chemical potential of X(H₂O)₁₂, less that of (H₂O)₁₂ at a twelfth of the liquid's concentration. One minimum so stands for the liquid's many arrangements. Bound waters may come off as it relaxes, which leaves more than 12 outer ones, and those further ones are subtracted at water's own chemical potential. The solute's conformation isn't searched again among the waters, so it may keep an inner hydrogen bond that they would really open. A free ligand, or an ion with only water's ligands, usually has the mean of two or three independent searches. Any CCSD(T) value with outer waters is ωB97M-V's, plus what CCSD(T) changes in the reaction without them, in which each proton is for this counted as H₃O⁺ less H₂O. There is none if a species has another form among the waters.", "free_energies": "All methods share the terms for nuclear motion: a rigid rotor with B3LYP-D4's unscaled harmonic vibrations, from differences of its forces, with Grimme's free-rotor entropy for modes under about 100 cm⁻¹. Small imaginary wavenumbers, which waters' nearly free turns often give, count as real. The terms include the spin's multiplicity and the symmetry number, which for a complex and its clusters is that of its donors on the nearest ideal polyhedron, halved if it's chiral and its ligand isn't. A linear complex has the whole molecule's, if that is larger. Other forms, conformers and orbital degeneracy aren't counted. Solutes are at 1 mol/L, and water is the pure liquid.", "energies": "Final energies are single points by PySCF, in the def2-TZVPD basis with density fitting, in SMD's continuum of water at 25 °C, with SMD18's radii for Br and I and at least 2 Å for each metal. Elements past Kr have def2's scalar-relativistic core potentials, and there is no other relativity, no spin–orbit coupling and no counterpoise correction. The second continuum is C-PCM, with 1.2 times the van der Waals radii (1.32 Å for H, and at least 2.4 Å for metals) and no surface tensions. The values in a vacuum are on the same structures. There most ions with two or more negative charges don't bind their last electrons, which only the basis holds in. Open shells are unrestricted. Several fillings of the centre's open shell were tried where its levels lie close.", "water": "With outer waters, a water molecule's chemical potential is the step from (H₂O)₁₂ to (H₂O)₁₃, by the means of about 16 searches of each. Without them, it's that of one molecule in the continuum, at 55.34 mol/L.", "protons": "With outer waters, the proton's chemical potential is calculated, as the step from (H₂O)₁₂ to H⁺(H₂O)₁₂. Without them it isn't calculated: its hydration free energy is −1112.5 kJ/mol, which Tissandier and colleagues derived from measurements (as given by Kelly, Cramer and Truhlar, J. Phys. Chem. B 111, 408).", "electrons": "The electron is at the standard hydrogen electrode, with H₂ gas at 1 bar calculated in the same method.", "properties": "Charges, spins and Wiberg's bond orders are of ωB97M-V's orbitals in SMD, in intrinsic atomic orbitals that are built on the free atoms' Hartree–Fock orbitals. The frontier levels are that calculation's too, where the lowest empty one is often a diffuse state, and the dipole is about the centre of mass.", "tests": "Of 464 species that were searched again with twice the starts, 13 came out over 14 kJ/mol lower with outer waters, which is 2.5 powers of ten in a constant, and 13 as much higher. The largest fall was 25 kJ/mol. Of 925 searches of outer waters on ions that had several, 1 ended over 25 kJ/mol above their middle one, or the lower of two. Such a stray is left out, but wouldn't be noticed in a complex with a ligand, which nearly always has only one. In 189 reactions with no outer waters, ωB97M-V/def2-QZVPPD was 2.9 kJ/mol from the main method on average (4.2% of their free energies' mean size). In 189 reactions with no outer waters, ωB97M-V by Psi4 was 0.9 kJ/mol from the main method on average (1.3% of their free energies' mean size).", "runs": "The runs below include those on rival forms, whose warnings needn't apply to the forms that are used."}, "results": [{"model": "with 12 outer waters", "equation": "[Cu(C₄H₅NO₄)(H₂O)₃] + e⁻ ⇌ [Cu(C₄H₅NO₄)(H₂O)]⁻ + 2 H₂O", "known_error": "Against 76 potentials that were measured, or follow from measured constants, ωB97M-V's values with 12 outer waters were 0.20 V off on average (34% of their mean size), with a mean error of +0.12. The other methods' average misses were: PBE0-D3(BJ) 0.19, r²SCAN-D4 0.31, CCSD(T) 0.08 (on 12). Between like-charged cases that differ only in the ion or the ligand, the 104 changes were off by 35% of their measured mean size, and 96% of the 83 of 0.2 V or more had the right sign. Within one oxidation state, the 46 changes were off by 14% of their measured mean size, and 100% of the 35 of 0.2 V or more had the right sign. The check of ωB97M-V, whose marks were 0.3 V, 50% and 85%, was passed. For the 5 with this case's charges, the mean error was +0.05, with a standard deviation of 0.33. For the 12 with this ion, the mean error was −0.09, with a standard deviation of 0.09. Too few have this ligand to give an error for those.", "scatter": "Independent searches of one solute's outer waters scatter by about 6 kJ/mol, which here is a standard deviation of about 0.08 in the value.", "standard potential against the hydrogen electrode, in V": {"ωB97M-V": -0.37, "PBE0-D3(BJ)": -0.27, "r²SCAN-D4": -0.49}, "agreement": "The 3 methods agree in sign, and span 0.22, or 59% of ωB97M-V's value. They share the structures and the model of the water, whose errors aren't in that spread."}, {"model": "with no outer waters", "equation": "[Cu(C₄H₅NO₄)(H₂O)₃] + e⁻ ⇌ [Cu(C₄H₅NO₄)(H₂O)]⁻ + 2 H₂O", "known_error": "Against 76 potentials that were measured, or follow from measured constants, ωB97M-V's values with no outer waters were 0.47 V off on average (83% of their mean size), with a mean error of +0.43. The other methods' average misses were: PBE0-D3(BJ) 0.36, r²SCAN-D4 0.27, LC-ωPBE-D3(BJ) 0.44, CCSD(T) 0.29 (on 12). Between like-charged cases that differ only in the ion or the ligand, the 104 changes were off by 29% of their measured mean size, and 99% of the 83 of 0.2 V or more had the right sign. Within one oxidation state, the 46 changes were off by 18% of their measured mean size, and 100% of the 35 of 0.2 V or more had the right sign. The check of ωB97M-V, whose marks were 0.3 V, 50% and 85%, was missed. For the 5 with this case's charges, the mean error was +0.32, with a standard deviation of 0.23. For the 12 with this ion, the mean error was +0.38, with a standard deviation of 0.18. Too few have this ligand to give an error for those.", "standard potential against the hydrogen electrode, in V": {"ωB97M-V": -0.19, "PBE0-D3(BJ)": -0.37, "r²SCAN-D4": -0.6, "LC-ωPBE-D3(BJ)": -0.19}, "agreement": "The 4 methods agree in sign, and span 0.41, or 216% of ωB97M-V's value. They share the structures and the model of the water, whose errors aren't in that spread.", "in_another_continuum": {"ωB97M-V in C-PCM": -0.22}}], "free_energy's_parts_kJ_per_mol, with H₂ as the reductant": {"ωB97M-V energy in a vacuum": 1342.8, "ωB97M-V SMD solvation": -145.8, "the protons' cited hydration": -1112.5, "B3LYP-D4 nuclear motion, with spin and symmetry": -66.4, "total with no outer waters": 18.1, "ωB97M-V change to the model with outer waters": 17.7, "total with 12 outer waters": 35.8}, "species": [{"species": "[Cu(C₄H₅NO₄)(H₂O)₃]", "spin": "doublet", "spins_tried": ["doublet"], "ωB97M-V_⟨S²⟩": 0.752, "coordination_number": 6, "shape": "octahedral", "opposite_each_other": ["H₂O and H₂O", "H₂O and amine N of C₄H₅NO₄", "carboxyl O of C₄H₅NO₄ and carboxyl O of C₄H₅NO₄"], "bonds_to_the_centre": [{"donor": "carboxyl O of C₄H₅NO₄", "B3LYP-D4_lengths_Å": [1.982, 1.982], "ωB97M-V_bond_orders": [0.21, 0.21]}, {"donor": "amine N of C₄H₅NO₄", "B3LYP-D4_lengths_Å": [2.001], "ωB97M-V_bond_orders": [0.25]}, {"donor": "H₂O", "B3LYP-D4_lengths_Å": [2.044, 2.437, 2.511], "ωB97M-V_bond_orders": [0.15, 0.06, 0.05]}], "ωB97M-V_charges_e": {"Cu": 1.38, "C₄H₅NO₄": -1.54, "H₂O, on average": 0.05}, "ωB97M-V_spin_on_the_centre": 0.72, "most_positive_proton": {"on": "O", "ωB97M-V_charge_e": 0.438, "B3LYP-D4_bond_length_Å": 0.972}, "ωB97M-V_levels_eV": {"highest filled": -9.585, "lowest empty": -0.144}, "ωB97M-V_dipole_D": 8.25, "ωB97M-V_SMD_solvation_energy_kJ_per_mol": -201.9, "B3LYP-D4_zero_point_energy_kJ_per_mol": 452.4, "symmetry_number": 2, "searched": {"relaxations by the learned potential": 264, "constitutions ranked by DFT": 32, "forms that DFT began to relax": 9}, "other_forms": [{"form": "[Cu(C₄H₅NO₄)(H₂O)₂]", "spin": "doublet", "shape": "square pyramidal", "donors": {"amine N of C₄H₅NO₄": 1, "carboxyl O of C₄H₅NO₄": 2, "H₂O": 2}, "free_energy_above_it_with_no_outer_waters_kJ_per_mol": {"ωB97M-V": -4.6, "PBE0-D3(BJ)": -8.3, "r²SCAN-D4": -6.1, "LC-ωPBE-D3(BJ)": -9.4}}, {"form": "[Cu(C₄H₅NO₄)(H₂O)]", "spin": "doublet", "shape": "square planar", "donors": {"amine N of C₄H₅NO₄": 1, "carboxyl O of C₄H₅NO₄": 2, "H₂O": 1}, "free_energy_above_it_with_no_outer_waters_kJ_per_mol": {"ωB97M-V": 2.8, "PBE0-D3(BJ)": -4.1, "r²SCAN-D4": 0.8, "LC-ωPBE-D3(BJ)": -6.6}}], "B3LYP-D4_harmonic_wavenumbers_cm⁻¹": "14i 48 52 56 62 66 73 80 109 114 124 127 137 147 187 189 256 260 270 295 313 337 338 363 365 440 466 503 548 601 618 629 729 737 915 918 951 963 1036 1086 1146 1207 1306 1315 1342 1369 1388 1418 1440 1463 1576 1576 1584 1634 1643 3072 3074 3133 3133 3497 3743 3767 3772 3816 3845 3850", "B3LYP-D4_atoms_Å": "Cu 0.000 0.000 0.000; N -1.853 0.574 -0.489; C -1.839 0.941 -1.913; C -0.743 0.169 -2.660; O 0.185 -0.361 -1.940; O -0.774 0.117 -3.897; C -2.277 1.578 0.497; C -1.564 1.355 1.837; O -0.501 0.628 1.812; O -2.007 1.898 2.859; H -2.407 -0.277 -0.365; H -1.598 2.011 -2.006; H -2.814 0.771 -2.394; H -1.986 2.578 0.141; H -3.367 1.577 0.647; O 0.867 2.311 -0.462; O 1.910 -0.534 0.497; O -0.746 -2.278 0.443; H 1.589 2.236 -1.105; H 1.991 -0.866 1.407; H -0.545 -2.568 1.346; H 2.277 -1.235 -0.067; H 1.293 2.653 0.338; H -0.289 -2.919 -0.124", "forms_compared_with_outer_waters": {"about": "Each is from its own search, and as DFT left it. Their free energies are by ωB97M-V and the learned potential's vibrations, and are unsure by about 10 kJ/mol. ", "forms": [{"form": "[Cu(C₄H₅NO₄)(H₂O)₃]", "spin": "doublet", "shape": "octahedral", "donors": {"amine N of C₄H₅NO₄": 1, "carboxyl O of C₄H₅NO₄": 2, "H₂O": 3}, "free_energy_kJ_per_mol": 0}, {"form": "[Cu(C₄H₅NO₄)(H₂O)₂]", "spin": "doublet", "shape": "square pyramidal", "donors": {"amine N of C₄H₅NO₄": 1, "carboxyl O of C₄H₅NO₄": 2, "H₂O": 2}, "free_energy_kJ_per_mol": 8}]}, "its_clusters_with_outer_waters": [{"hydrogen_bonds_given_to_the_outer_waters": 7, "hydrogen_bonds_taken_from_them": 8, "ωB97M-V_charge_on_them_e": -0.09, "B3LYP-D4_bonds_to_the_centre_Å": {"carboxyl O of C₄H₅NO₄": [2.003, 2.012], "amine N of C₄H₅NO₄": [2.004], "H₂O": [2.041, 2.398, 2.493]}, "ωB97M-V_chemical_potential_less_that_with_no_outer_waters_kJ_per_mol": -21.3}], "the_first_cluster's_B3LYP-D4_atoms_Å": "Cu 0.000 0.000 0.000; N -1.788 0.652 -0.629; C -1.696 0.967 -2.060; C -0.631 0.090 -2.716; O 0.263 -0.401 -1.945; O -0.645 -0.103 -3.949; C -2.221 1.711 0.288; C -1.661 1.455 1.686; O -0.702 0.612 1.783; O -2.123 2.089 2.656; H -2.406 -0.165 -0.500; H -1.374 2.012 -2.189; H -2.659 0.843 -2.575; H -1.817 2.679 -0.046; H -3.317 1.801 0.335; O 0.986 2.165 -0.299; O 1.806 -0.713 0.629; O -0.746 -2.358 0.314; H 1.878 2.006 -0.682; H 1.666 -1.492 1.226; H -0.253 -2.600 1.124; H 2.322 -1.020 -0.157; H 1.159 2.554 0.589; H -0.319 -2.858 -0.424; O 0.838 -0.162 3.928; H 0.221 0.158 3.229; H 1.709 0.176 3.632; O 0.614 -2.574 -4.233; H 0.189 -1.684 -4.225; H 0.155 -3.069 -4.928; O 1.678 3.178 2.222; H 1.036 3.097 2.963; H 2.296 2.428 2.369; O -3.367 -1.731 0.075; H -2.460 -2.106 0.196; H -3.764 -2.254 -0.637; O 3.106 0.820 2.525; H 4.052 0.633 2.611; H 2.788 0.293 1.757; O 1.024 -2.504 2.495; H 1.558 -3.206 2.895; H 0.960 -1.779 3.167; O 3.479 1.592 -1.437; H 3.396 0.628 -1.616; H 4.168 1.660 -0.759; O -2.555 1.043 -5.588; H -1.891 0.621 -4.995; H -2.873 0.322 -6.151; O -4.079 4.015 2.308; H -3.381 3.330 2.435; H -4.088 4.512 3.140; O -0.078 2.720 4.402; H 0.300 1.852 4.629; H -0.870 2.487 3.862; O 0.434 -3.758 -1.740; H 0.485 -3.318 -2.624; H 1.356 -3.935 -1.500; O 2.855 -1.090 -1.838; H 1.935 -0.992 -2.178; H 3.258 -1.831 -2.312"}, {"species": "[Cu(C₄H₅NO₄)(H₂O)]⁻", "spin": "singlet", "coordination_number": 3, "shape": "distorted T-shaped", "opposite_each_other": ["H₂O and carboxyl O of C₄H₅NO₄"], "bonds_to_the_centre": [{"donor": "carboxyl O of C₄H₅NO₄", "B3LYP-D4_lengths_Å": [1.949], "ωB97M-V_bond_orders": [0.21]}, {"donor": "amine N of C₄H₅NO₄", "B3LYP-D4_lengths_Å": [2.252], "ωB97M-V_bond_orders": [0.07]}, {"donor": "H₂O", "B3LYP-D4_lengths_Å": [1.971], "ωB97M-V_bond_orders": [0.18]}], "ωB97M-V_charges_e": {"Cu": 0.72, "C₄H₅NO₄": -1.73, "H₂O": 0.0}, "most_positive_proton": {"on": "O", "ωB97M-V_charge_e": 0.426, "B3LYP-D4_bond_length_Å": 0.97}, "ωB97M-V_levels_eV": {"highest filled": -7.96, "lowest empty": 0.751}, "ωB97M-V_dipole_D": 9.33, "ωB97M-V_SMD_solvation_energy_kJ_per_mol": -286.1, "B3LYP-D4_zero_point_energy_kJ_per_mol": 327.4, "symmetry_number": 1, "searched": {"relaxations by the learned potential": 264, "constitutions ranked by DFT": 32, "forms that DFT began to relax": 9}, "other_forms": [{"form": "[Cu(C₄H₅NO₄)]⁻", "spin": "singlet", "shape": "T-shaped", "donors": {"amine N of C₄H₅NO₄": 1, "carboxyl O of C₄H₅NO₄": 2}, "free_energy_above_it_with_no_outer_waters_kJ_per_mol": {"ωB97M-V": -1.8, "PBE0-D3(BJ)": -0.1, "r²SCAN-D4": 0.3, "LC-ωPBE-D3(BJ)": -4.4}}, {"form": "[Cu(C₄H₆NO₄)(OH)]⁻", "spin": "singlet", "shape": "linear", "donors": {"carboxyl O of C₄H₆NO₄": 1, "OH": 1}, "the_ligands'_movable_protons_are_on": {"amine N": 1}, "free_energy_above_it_with_no_outer_waters_kJ_per_mol": {"ωB97M-V": 16.3, "PBE0-D3(BJ)": 15.4, "r²SCAN-D4": 8.9, "LC-ωPBE-D3(BJ)": 15.4}}], "B3LYP-D4_harmonic_wavenumbers_cm⁻¹": "49 51 72 92 125 150 174 195 231 253 339 377 407 432 477 546 598 603 619 709 725 836 913 925 937 979 1019 1085 1156 1237 1276 1340 1342 1385 1411 1426 1441 1475 1546 1608 1611 3003 3033 3038 3072 3095 3539 3794", "B3LYP-D4_atoms_Å": "Cu 0.000 0.000 0.000; N -0.142 -1.836 1.296; C -1.391 -1.594 2.014; C -1.785 -0.110 2.120; O -1.310 0.710 1.256; O -2.592 0.220 3.010; C 1.033 -1.914 2.164; C 2.350 -2.251 1.449; O 2.380 -2.317 0.181; O 3.340 -2.455 2.194; H -0.218 -2.695 0.752; H -2.215 -2.075 1.462; H -1.389 -2.024 3.030; H 1.173 -0.943 2.670; H 0.900 -2.664 2.966; O 1.461 -0.350 -1.276; H 1.167 -0.631 -2.156; H 1.851 -1.162 -0.827", "forms_compared_with_outer_waters": {"about": "Each is from its own search, and as DFT left it. Their free energies are by ωB97M-V and the learned potential's vibrations, and are unsure by about 10 kJ/mol. ", "forms": [{"form": "[Cu(C₄H₅NO₄)(H₂O)]⁻", "spin": "singlet", "shape": "T-shaped", "donors": {"amine N of C₄H₅NO₄": 1, "carboxyl O of C₄H₅NO₄": 1, "H₂O": 1}, "free_energy_kJ_per_mol": 0}, {"form": "[Cu(C₄H₅NO₄)]⁻", "spin": "singlet", "shape": "T-shaped", "donors": {"amine N of C₄H₅NO₄": 1, "carboxyl O of C₄H₅NO₄": 2}, "free_energy_kJ_per_mol": 34}]}, "its_clusters_with_outer_waters": [{"hydrogen_bonds_given_to_the_outer_waters": 2, "hydrogen_bonds_taken_from_them": 9, "ωB97M-V_charge_on_them_e": -0.39, "B3LYP-D4_bonds_to_the_centre_Å": {"amine N of C₄H₅NO₄": [1.977], "carboxyl O of C₄H₅NO₄": [2.429], "H₂O": [1.956]}, "ωB97M-V_chemical_potential_less_that_with_no_outer_waters_kJ_per_mol": -28.7}], "the_first_cluster's_B3LYP-D4_atoms_Å": "Cu 0.000 0.000 0.000; N 0.329 -0.989 1.679; C -0.771 -0.677 2.615; C -1.160 0.804 2.643; O -0.774 1.552 1.700; O -1.903 1.183 3.587; C 1.647 -0.735 2.292; C 2.837 -1.223 1.471; O 2.642 -2.094 0.566; O 3.954 -0.748 1.784; H 0.268 -1.986 1.461; H -1.669 -1.227 2.294; H -0.528 -1.007 3.638; H 1.762 0.340 2.477; H 1.712 -1.244 3.271; O 2.483 -1.040 -2.042; H 1.598 -1.190 -2.443; H 2.464 -1.489 -1.174; O -0.591 0.916 -1.625; H 0.058 1.596 -1.980; H -1.399 1.427 -1.358; O -2.870 3.723 3.232; H -2.526 2.801 3.362; H -3.563 3.831 3.900; O 3.028 1.452 -1.058; H 4.013 1.499 -1.118; H 2.797 0.554 -1.404; O -2.774 -0.450 5.605; H -2.460 0.110 4.853; H -3.648 -0.763 5.329; O 1.148 2.716 -2.488; H 1.330 2.637 -3.437; H 1.954 2.354 -2.033; O 4.702 -3.336 -0.785; H 3.965 -2.914 -0.276; H 4.390 -3.342 -1.702; O -2.627 2.084 -0.297; H -2.063 1.940 0.494; H -3.008 2.978 -0.140; O 6.052 -1.008 0.089; H 5.312 -0.916 0.745; H 5.785 -1.811 -0.406; O -3.562 4.509 0.681; H -3.364 4.233 1.611; H -4.525 4.615 0.651; O 0.524 -3.595 -0.381; H 1.276 -3.072 -0.021; H 0.102 -2.992 -1.011; O 5.777 1.373 -1.194; H 6.077 1.292 -2.112; H 5.924 0.475 -0.793; O -0.025 -1.261 -3.268; H -0.576 -2.035 -3.075; H -0.427 -0.527 -2.755; O 1.788 2.713 1.135; H 0.942 2.267 1.337; H 2.192 2.196 0.405"}], "run_times": ["a search by a learned potential (OrbMol-v2, with a cheap continuum), with single points and forces by B3LYP-D4 in C-PCM water in PySCF, 2 runs (24 to 30 atoms): 880 to 882 s each on 16 vCPUs (AMD EPYC).", "relaxation of the likeliest forms by B3LYP-D4 in C-PCM water, in PySCF (27 atoms): 783 s on 16 vCPUs (Intel Xeon).", "a search by a learned potential (OrbMol-v2, with a cheap continuum), with single points by B3LYP-D4 in C-PCM water in PySCF (3 atoms): 18 s on 8 vCPUs (AMD EPYC).", "relaxation of the likeliest forms by B3LYP-D4 in C-PCM water, in PySCF (3 atoms): 17 s on 4 vCPUs (AMD EPYC).", "vibrations by B3LYP-D4 in C-PCM water, in PySCF, 2 runs (2 to 3 atoms): 5 to 7 s each on 4 vCPUs (AMD EPYC).", "def2-TZVPD single points in PySCF, in four functionals in SMD water, and in ωB97M-V also in C-PCM and a vacuum, 9 runs (2 to 24 atoms): 5 to 1,723 s each on 4 vCPUs (AMD EPYC, Intel Xeon).", "def2-TZVPD single points in PySCF, in four functionals in SMD water, and in ωB97M-V also in C-PCM and a vacuum (27 atoms): 1,215 s on 8 vCPUs (Intel Xeon).", "vibrations by B3LYP-D4 in C-PCM water, in PySCF, 6 runs (15 to 24 atoms): 210 to 1,144 s each on 16 vCPUs (AMD EPYC, Intel Xeon).", "a search of outer waters by a learned potential (OrbMol-v2, with a cheap continuum), 5 runs (51 to 60 atoms): 612 to 1,087 s each on 32 vCPUs (AMD EPYC, Intel Xeon).", "relaxation with outer waters by B3LYP-D4 in C-PCM water, in PySCF, 2 runs (57 to 60 atoms): 1,127 to 1,129 s each on 32 vCPUs (AMD EPYC, Intel Xeon).", "def2-TZVPD single points in PySCF, in three functionals in SMD water, 4 runs (54 to 60 atoms): 1,230 to 1,627 s each on 32 vCPUs (AMD EPYC, Intel Xeon).", "vibrations with outer waters by B3LYP-D4 in C-PCM water, in PySCF, 8 runs (57 to 60 atoms): 1,879 to 3,503 s each on 32 vCPUs (AMD EPYC, Intel Xeon).", "relaxation of the likeliest forms by B3LYP-D4 in C-PCM water, in PySCF (24 atoms): 674 s on 8 vCPUs (AMD EPYC).", "a search for forms with more bound waters by a learned potential (OrbMol-v2, with a cheap continuum), with single points by B3LYP-D4 in C-PCM water in PySCF (21 atoms): 94 s on 8 vCPUs (AMD EPYC).", "relaxation with outer waters by B3LYP-D4 in C-PCM water, in PySCF, 3 runs (51 to 57 atoms): 834 to 1,332 s each on 16 vCPUs (AMD EPYC, Intel Xeon).", "def2-TZVPD single points in PySCF, in three functionals in SMD water (51 atoms): 2,524 s on 16 vCPUs (AMD EPYC).", "relaxation by B3LYP-D4 in C-PCM water, in PySCF (2 atoms): 17 s on 4 vCPUs (AMD EPYC)."]}